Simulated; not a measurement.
{"formula": "Sr4Bi6O19", "space_group": "I23", "property": "piezoelectric response", "method": {"name": "r²SCAN, from the Berry phases and stresses of strained cells, the Born charges and the vibrations at Γ, at 0 K", "program": "dft", "known_error": "In our tests of r²SCAN on three crystals like wurtzite, d₃₃ was 2 to 20% from the measured one, and a soft crystal's coefficients, or those whose electrons' and atoms' parts largely cancel, can be much further off."}, "notes": ["The coefficients are the independent ones of one domain, in Voigt's notation, with x along a and y in the plane of a and b. e is for a held strain, and d for a free crystal. Both change sign in the inverted crystal.", "The values leave out spin–orbit coupling."], "structure": {"cell": {"a": 9.717}, "sites": [["Sr", "8c", 0.1433, 0.1433, 0.1433], ["Bi", "12e", 0.1665, 0.5, 0], ["O", "2a", 0, 0, 0], ["O", "12d", 0.3574, 0, 0], ["O", "24f", 0.0087, 0.2845, 0.6783]], "relaxed_in": "r²SCAN", "starting_structure": "a calculated one from the Alexandria database"}, "values": {"largest_longitudinal_e_C_per_m2": 0.46, "largest_longitudinal_d_pC_per_N": 12.0, "largest_shear_d_pC_per_N": 20.7, "size_of_hydrostatic_d_pC_per_N": 0.0, "largest_longitudinal_g_mV_m_per_N": 90.4, "largest_thickness_coupling_k2_percent": 2.1, "largest_shear_thickness_coupling_k2_percent": 6.2, "largest_clamped_film_e31f_C_per_m2": 0.59, "largest_harvesting_figure_GPa": 2.8, "e_C_per_m2": {"e14": -0.39}, "d_pC_per_N": {"d14": -20.7}, "elastic_constants_GPa": {"C11": 134, "C12": 14.0, "C44": 19.0}}, "ground_state": {"method": "r²SCAN", "program": "dft", "energy_above_hull_meV_per_atom": 66, "magnetic_order": "none"}, "notes_on_the_results": {"notes": ["The longitudinal e is largest in size along [111], at −0.46 C/m². Of that, +0.06 comes from the electrons with the atoms held, and −0.52 from the atoms' shifts, to which the vibration at 126 cm⁻¹ (65% Bi, 25% O and 10% Sr, by kinetic energy) gives −0.31.", "A plate's most nearly longitudinal thickness vibration has a coupling k² of up to 2.1%, with the plate's normal along [111]. Along it, the static permittivity with the cell held is 14.0, and the stiffness against stretching is 79 GPa. A shear thickness vibration's k² is up to 6.2%, with the normal along (x, y, z) = (0.71, 0.00, 0.71). Its motion is along (x, y, z) = (0.00, 1.00, 0.00), with an e of 0.39 C/m² in size and a stiffness at zero field of 19.0 GPa. The static permittivity along that normal is 14.0.", "In a film that its substrate holds in the plane, the transverse coefficient e₃₁,f, which is the charge on its faces for a stretch in the plane, is up to 0.59 C/m² in size, with the film's normal along (x, y, z) = (0.39, 0.39, 0.84). With that normal, e₃₁,f is +0.59 C/m² for a stretch along (x, y, z) = (0.71, −0.71, 0.00), against +0.16 for one across that. Of the +0.59, −0.08 comes from the electrons with the atoms held, and +0.67 from the atoms' shifts, to which the vibration at 126 cm⁻¹ (65% Bi, 25% O and 10% Sr, by kinetic energy) gives +0.40. The harvesting figure e₃₁,f²/ε is up to 2.8 GPa, with the normal along (x, y, z) = (0.38, 0.38, 0.84), where the film's relative permittivity is 14.4.", "In size, the largest longitudinal d is 12.0 pC/N, along [111]. The largest voltage coefficient g of a plate with electrodes on its faces, which is d over the free crystal's permittivity, both along its normal, is 90.4 mV m/N, along [111]. The largest shear coefficient of any cut is 20.7 pC/N in size, with the field along [001], and the shear in the plane normal to the field. The crystal isn't polar, so an equal pressure on all sides gives no polarisation.", "The remaining notes are on the crystal's structure and ground state.", "At its size, the gap in r²SCAN is typically 20 to 40% too narrow, by our tests, and can be under half the real one."]}, "run_times": {"this_property": ["r²SCAN DFPT Γ-point phonons, permittivity and Born charges with their ground state (29 atoms, 5×5×5 k-mesh, further k-points of its own for the field's response): 4.5 min on 16 vCPUs (AMD EPYC).", "r²SCAN single point with Berry-phase polarisation, 3 runs (29 atoms, 6×6×6 k-mesh): 17 to 45 s each on 16 vCPUs (AMD EPYC), summing to 1.7 min.", "Together these used 99 vCPU-minutes."]}}